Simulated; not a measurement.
{"formula": "Na4CoO3", "space_group": "Cc", "property": "relaxed structure and formation energy", "method": {"name": "r²SCAN+U (U = 2.3 eV on Co)", "program": "dft", "known_error": "On oxides and halides with a U in our tests, it missed measured formation enthalpies by 0.03 eV per atom and volumes by 1% on average. Its competing phases and elements may have used any of our builds. Put on one zero, their energies agreed within 0.13 meV per atom in nine of ten, but about one magnetic run in fifty ended in another state."}, "notes": ["A learned potential took the relaxation's first steps, and DFT finished it. No distortion of lower symmetry was looked for, except any that an order of spins or orbitals brings, so the crystal may be unstable against one.", "The hull is built from a list of measured and predicted phases of these elements, in the same method. Most of those were relaxed by a learned potential and then loosely by DFT, which in a few left the potential's cell as it was.", "The energies of the metals with a U, and of O₂, F₂ and Cl₂, each have a shift that is fitted to measured formation enthalpies.", "A label such as Na1 counts that element's sites, in the structure's order.", "The formation energy is relative to bcc Na, Co's fitted energy and O₂'s fitted energy.", "Our list of phases has no other structure of this formula, so none was compared.", "Its gap is called direct or indirect in the zone of the magnetic cell, which is twice as large as the crystal's primitive cell and folds its bands.", "In our tests on oxides, the gap in r²SCAN with a U missed measured ones by 0.5 eV on average, and was about as often too wide as too narrow.", "r²SCAN+U can choose the wrong magnetic order, or give one to a crystal that really has none."], "caution": "Some of these results are doubtful; see the notes after them.", "structure": {"cell": {"a": 10.946, "b": 5.721, "c": 8.092, "beta": 113.69}, "sites": [["Na", "4a", 0, 0.1555, 0], ["Na", "4a", 0.0966, 0.3417, 0.6856], ["Na", "4a", 0.1968, 0.2122, 0.4044], ["Na", "4a", 0.2729, 0.3355, 0.0889], ["Co", "4a", 0.3693, 0.1459, 0.8056], ["O", "4a", 0.0333, 0.4917, 0.395], ["O", "4a", 0.2014, 0.0051, 0.6629], ["O", "4a", 0.3193, 0.4488, 0.8476]], "relaxed_in": "r²SCAN+U (U = 2.3 eV on Co)", "before_relaxation": {"source": "a measured one from the Crystallography Open Database", "space_group": "P1", "cell": {"a": 5.758, "b": 6.22, "c": 8.144, "alpha": 68.76, "beta": 89.99, "gamma": 62.46}, "sites": [["Na", "1a", 0, 0, 0], ["Na", "1a", 0.032, 0.1982, 0.2767], ["Na", "1a", 0.2026, 0.8346, 0.6889], ["Na", "1a", 0.3473, 0.201, 0.7793], ["Na", "1a", 0.4348, 0.3898, 0.0962], ["Na", "1a", 0.5421, 0.8325, 0.1891], ["Na", "1a", 0.5762, 0.9994, 0.4984], ["Na", "1a", 0.755, 0.3902, 0.5967], ["Co", "1a", 0.1087, 0.6578, 0.3983], ["Co", "1a", 0.807, 0.6579, 0.8985], ["O", "1a", 0.1109, 0.3379, 0.98], ["O", "1a", 0.1331, 0.336, 0.4812], ["O", "1a", 0.3662, 0.7465, 0.4447], ["O", "1a", 0.4663, 0.7491, 0.9459], ["O", "1a", 0.7929, 0.9886, 0.7574], ["O", "1a", 0.7988, 0.9891, 0.2599]]}}, "values": {"formation_energy_eV_per_atom": -1.418, "energy_above_hull_meV_per_atom": 0, "band_gap_eV": 1.93, "gap_is_direct": false, "least_direct_gap_eV": 1.95, "density_g_per_cm3": 2.85, "volume_Å3_per_atom": 14.5, "magnetic_order": "antiferromagnetic", "kind_of_order_is_decided_in_this_method": true, "net_moment_μB_per_formula_unit": 0.0, "dimensions_of_bonding": 3, "is_polar": true, "nearest_neighbours_Å": {"Co–O": 1.82, "Na–O": 2.21}, "neighbours": {"Na1": "3 O (1 at 2.21, 1 at 2.26 and 1 at 2.28 Å) [NaO₃, with angles of 108, 121 and 124°]", "Na2": "4 O at 2.28 to 2.34 Å [NaO₄, with angles of 80 to 136°]", "Na3": "4 O at 2.33 to 2.50 Å [NaO₄, with angles of 86 to 136°]", "Na4": "4 O (1 at 2.27, 2 at 2.30 and 1 at 2.65 Å) [NaO₄, with angles of 84 to 133°]", "Co": "3 O (1 at 1.82, 1 at 1.89 and 1 at 1.91 Å) [CoO₃ trigonal plane]", "O1, O2 and O3": "1 Co at 1.82 to 1.91 Å and 5 Na at 2.21 to 2.65 Å"}, "shortest_distances_of_other_pairs_Å": {"Na–Na": 2.94, "Na–Co": 2.96}, "lowest_mixture_of_other_formulas": [{"formula": "Na14Co2O9", "space_group": "P-3", "share_of_atoms": 0.521, "formation_energy_eV_per_atom": -1.417, "structure_is_from": "the Materials Project"}, {"formula": "Na10Co4O9", "space_group": "P-1", "share_of_atoms": 0.479, "formation_energy_eV_per_atom": -1.417, "structure_is_from": "the Materials Project"}], "energy_above_that_mixture_meV_per_atom": 0}, "measured": ["Measured at an unlisted temperature, in space group P1: a = 5.758 Å, b = 6.220 Å, c = 8.144 Å, α = 68.76°, β = 89.99° and γ = 62.46° (Burow and Hoppe, Zeitschrift für anorganische und allgemeine Chemie 459, 59, 1979; COD 1523329). The relaxed volume is 1.7% smaller. The relaxed crystal is more symmetric than the measured one: its cell's shape differs by strains of up to 0.4%, and its atoms are displaced by up to 0.08 Å.", "Measured: volume 14.67 Å³/atom (diffraction)."], "notes_on_the_results": {"notes": ["The crystal's relaxation began in space group P1 with 16 atoms in the primitive cell, and ended within 0.03 Å of the higher symmetry of space group Cc.", "Through its 3 to 4 O, each Na shares edges with 1 to 5 Na and 0 to 1 Co, and corners with 6 to 10 Na (Na–O–Na 85 to 177°) and 2 to 4 Co. Through its 3 O, Co shares an edge with 1 Na, and corners with 13 Na.", "The relaxed crystal is itself among the listed phases, and the Materials Project or the COD lists a sample in its space group.", "Occupations of the d shells' natural orbitals, out of 1 for each spin, with U = 2.3 eV on Co: Co, majority 1.00 × 2, 0.99 × 2, 0.94 and minority 0.99, 0.86, 0.25, 0.15, 0.09.", "The electrons with a U may settle in several states, and this is the lowest that a search found in this cell."]}, "run_times": {"relaxation_and_ground_state": ["r²SCAN+U single point, 18 runs (spin-polarised): from 11 s (16 atoms, 48 k-points) to 25 s (32 atoms, 24 k-points, light settings) on 16 vCPUs (AMD EPYC), summing to 4.8 min.", "r²SCAN+U single point (16 atoms, 48 k-points, light settings): 19 s on 4 vCPUs (AMD EPYC).", "r²SCAN+U search for the lowest filling of the orbitals, 2 runs (spin-polarised, light settings): 40 s (16 atoms, 12 k-points) and 46 s (32 atoms, 8 k-points) on 4 vCPUs (AMD EPYC).", "r²SCAN+U relaxation, 5 runs (spin-polarised): from 38 s (16 atoms, 48 k-points, 7 steps) to 2.7 min (32 atoms, 96 k-points, 2 steps) on 16 vCPUs, summing to 6.9 min.", "r²SCAN+U single point with band energies, 2 runs (32 atoms, 96 k-points, spin-polarised): 54 s (bands at 14 k-points) and 1.9 min (bands at 110 k-points) on 16 vCPUs (AMD EPYC).", "Together these used 4.0 vCPU-hours."]}}